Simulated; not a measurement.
{"step": "N2H4* → 2 NH2*", "face": "Ru(10-11)", "about": "Part of a network of reactions for the thermal atomic layer deposition of Ru on itself. The slab was cut from the crystal at rev-vdW-DF2's lattice (a = 2.711, c = 4.276 Å), and is 6.5 Å thick, with its lowest 50% of atoms held. In rev-vdW-DF2 its surface energy is 10% above that of the lowest face that was tried, (0001). In rev-vdW-DF2's tests of this slab with Cl, CO and an adatom, a finer k-mesh than the energies' moved an energy of adsorption by up to 0.02 eV (1.0%), a wider cell (where the site was the same) by 0.008 eV (0.4%), and more held layers by 0.09 eV (4.8%), where the percentages are of those energies' mean size.", "method": "Plane-wave PAW DFT in our DFT code. rev-vdW-DF2 made the structures and vibrations, from starts that learned potentials proposed, and r²SCAN+rVV10, optB88-vdW and RPBE are single points on those structures. optB88-vdW is close kin to rev-vdW-DF2, so their agreement shows little, and RPBE has no dispersion, so it binds large fragments too weakly. A star marks what is adsorbed. Each fragment is alone in its cell on a clean face, where a film that grows is crowded and rough. Energies are electronic, with no zero-point energy unless they say so. The slab is Ru56, with its lowest 28 atoms held, in a cell of 0.93 nm² by 22.5 Å, with a dipole correction. Its k-mesh is 2×2 shifted for structures and 3×3 for energies, which are extrapolated from a Gaussian smearing of 0.2 eV. Each energy had a search for lower electronic states. rev-vdW-DF2's also tested for a magnet, and the other methods have spin only where it found one. Wavenumbers are with the slab held still, so by the reduced mass the stretch of a bond to one of its atoms is too low, by up to about half where that atom is much the lighter. Reactants and products are each at their lowest found, and apart, from runs that aren't among those timed here. Free molecules and solids were relaxed in rev-vdW-DF2 too, in cells and meshes of their own, and each method has one cutoff for them and the slab. Atoms count as bonded within 1.22 times the sum of their covalent radii plus 0.1 Å, and hollows of different stacking aren't told apart.", "search": "The learned potential PET-MAD began 18 scans and 40 guesses with the bonds half made, and refined the lowest, which it also tried at 24 other places. Another learned potential climbed from 32 copies of the lowest tops. DFT tried 3 of the lowest paths, and a lower one may exist. Moves between sites and conformers are taken to be faster than the step. One calculator jumped between all these structures, which is the likely cause of any warning on its trajectory's energy.", "known_errors": ["Against 15 barriers of small molecules on Ru, Rh, Ir and NiAl, derived from measurements (three are those of functionals that match molecular beams, one of them RPBE), the mean absolute error was 0.41 eV (46% of the mean size) in rev-vdW-DF2, 0.50 (55%) in r²SCAN+rVV10, 0.35 (39%) in optB88-vdW and 0.16 (18%) in RPBE. On average rev-vdW-DF2 put the 7 from the gas 0.56 eV (77%) too low, the 5 splittings on the surface 0.29 eV (31%) too low and the 3 recombinations 0.28 eV (22%) too high. In rev-vdW-DF2, 29 differences between them of over 0.2 eV (0.87 on average) were 58% off, and 86% had the right sign. So rev-vdW-DF2 missed our pass mark (0.2 eV and 25%, with differences under 50% off and 85% right in sign). RPBE met it. Trends between faces are barely tested. No measured case had a halogen, a precursor or a large ligand, or was on Mo or a silicide.", "A random 162 steps were searched again on PET-MAD alone, about three times as hard and from another seed. In rev-vdW-DF2 its top was over 0.1 eV lower (about 14% of a typical barrier) in 24, and that much higher in 11. Only 10 of the lower ones were converged saddles that lead to the products, and those were at most 0.5 eV lower.", "As a test of the program alone, VASP made r²SCAN+rVV10 single points on the same structures for 1099 steps of smaller fragments without spin. Its barriers differed from our DFT code's by a mean 0.004 eV (0.6% of their mean size), and by at most 0.03."], "outcome": "The top is a saddle that was converged on DFT's forces, with a negative curvature along its mode. DFT relaxations from its two sides gave the structures before and after it. Those could stop at 0.05 eV/Å, so either may be a shelf and no true minimum.", "top_above_the_reactants_eV": {"rev-vdW-DF2": 0.37, "r²SCAN+rVV10": 0.44, "optB88-vdW": 0.34, "RPBE": 0.43, "range": "0.10 eV, 25% of their mean size (0.10 eV without RPBE)"}, "top_above_the_free_molecule_eV": {"rev-vdW-DF2": -1.47, "r²SCAN+rVV10": -1.56, "optB88-vdW": -1.46, "RPBE": -0.54, "range": "1.02 eV, 81% of their mean size (0.10 eV without RPBE)", "signs": "agree"}, "reaction_energy_eV": {"rev-vdW-DF2": -2.09, "r²SCAN+rVV10": -2.21, "optB88-vdW": -2.13, "RPBE": -2.0, "range": "0.21 eV, 10% of their mean size (0.12 eV without RPBE)", "signs": "agree"}, "rates": {"about": "By transition-state theory, at kT/h over the highest in free energy of the top and the two sides, with no tunnelling, diffusion or count of equivalent paths. Where two fragments meet, a constant is per site, and is to be multiplied by both coverages. The adsorbate's atoms vibrate harmonically on a rigid slab, with imaginary modes and those under 50 cm⁻¹ raised to that, which understates the entropy of what is loosely bound.", "°C": [200, 300, 400], "forward": {"rev-vdW-DF2_zero_point_change_to_the_top_eV": -0.1, "rev-vdW-DF2_prefactor_over_the_top_at_300_°C_per_s": "7.3e+12", "log10_rate_constant_per_s": {"rev-vdW-DF2": [10.0, 10.5, 10.9], "r²SCAN+rVV10": [9.2, 9.9, 10.4], "optB88-vdW": [10.3, 10.8, 11.1], "RPBE": [9.4, 10.0, 10.5], "range": [1.1, 0.9, 0.7], "range_without_RPBE": [1.1, 0.9, 0.7]}}, "backward": {"rev-vdW-DF2_zero_point_change_to_the_top_eV": -0.02, "rev-vdW-DF2_prefactor_over_the_top_at_300_°C_per_s": "1.2e+13", "log10_rate_constant_per_s": {"rev-vdW-DF2": [-12.8, -8.3, -5.1], "r²SCAN+rVV10": [-15.0, -10.0, -6.6], "optB88-vdW": [-13.0, -8.4, -5.2], "RPBE": [-12.5, -8.0, -4.8], "range": [2.5, 2.0, 1.8], "range_without_RPBE": [2.2, 1.7, 1.5]}}, "from_the_gas": {"about": "Of an ideal gas that is trapped at every collision, and then either leaves or takes this step, on 15 sites a nm².", "collisions_per_site_and_s_at_10_Pa": [14000.0, 13000.0, 12000.0], "log10_chance_per_collision": {"rev-vdW-DF2": [0.0, 0.0, 0.0], "r²SCAN+rVV10": [0.0, 0.0, 0.0], "optB88-vdW": [0.0, 0.0, 0.0], "RPBE": [0.0, -0.1, -0.3], "range": [0.0, 0.1, 0.3], "range_without_RPBE": [0.0, 0.0, 0.0]}}}, "in_rev-vdW-DF2": {"apart": {"N2H4*": "N to 1 Ru (×2)", "NH2*": "N to 2 Ru"}, "along_the_path": {"before": {"eV_against_the_top_on_the_structures_mesh": -0.22, "parting_N1–N4_Å": 1.49, "bonded": "N to 1 Ru (×2)"}, "top": {"eV_against_the_top_on_the_structures_mesh": 0.0, "parting_N1–N4_Å": 1.82, "bonded": "N to 1 Ru (×2)"}, "after": {"eV_against_the_top_on_the_structures_mesh": -2.38, "parting_N1–N4_Å": 5.06, "bonded": "N to 2 Ru (×2)"}}, "at_the_top": {"bonds_to_the_slab_Å": {"N1–Ru(s)": [2.05], "N4–Ru(s)": [2.05]}, "own_bonds_Å": {"N1–H2": 1.03, "N1–H3": 1.03, "N1–N4": 1.82, "N4–H5": 1.03, "N4–H6": 1.03}, "bader_charge_e": -0.07, "bader_charges_e": {"N1": -0.79, "H2": 0.38, "H3": 0.38, "N4": -0.79, "H5": 0.38, "H6": 0.38}, "work_function_eV": {"clean": 5.2, "with_it": 3.93}, "d_band_centre_of_the_bonded_atoms_when_clean_eV": -1.38, "largest_move_of_a_slab_atom_Å": 0.1, "wavenumbers_cm-1": "427i 108 144 202 429 449 551 564 813 869 897 906 1427 1453 3282 3311 3404 3422", "structure_Å": "N1 0.00 0.00 2.05; H2 -0.28 0.85 2.56; H3 0.54 -0.62 2.66; N4 -1.58 -0.89 1.83; H5 -1.47 -1.73 2.41; H6 -2.27 -0.25 2.25; Ru(s) 0.59 0.20 0.09; Ru(s) -1.64 -1.13 -0.21"}}, "notes": ["No barrier was sought between the gas and its adsorbed state."], "run_times": ["a search for a fragment's poses with the learned potential PET-MAD (62 atoms): 149 s on 16 vCPUs (AMD EPYC).", "a search for a step's saddles with the learned potential PET-MAD (62 atoms): 906 s on 16 vCPUs (AMD EPYC).", "rev-vdW-DF2 search for a saddle and its ends in our DFT code, with the learned potential PET-MAD choosing the steps (62 atoms): 599 s on 16 vCPUs (AMD EPYC).", "rev-vdW-DF2 relaxation of a slab in our DFT code (56 atoms): 27 s on 16 vCPUs (AMD EPYC).", "rev-vdW-DF2 single point on a slab in our DFT code, with a search for lower electronic states, 3 runs (56 to 62 atoms): 19 to 1,137 s each on 16 vCPUs (AMD EPYC, Intel Xeon).", "r²SCAN+rVV10 single point on a slab in our DFT code, with a search for lower electronic states, 2 runs (56 to 62 atoms): 134 to 299 s each on 16 vCPUs (AMD EPYC, Intel Xeon).", "optB88-vdW single point on a slab in our DFT code, with a search for lower electronic states, 2 runs (56 to 62 atoms): 39 to 45 s each on 16 vCPUs (AMD EPYC).", "RPBE single point on a slab in our DFT code, with a search for lower electronic states, 2 runs (56 to 62 atoms): 37 to 65 s each on 16 vCPUs (AMD EPYC, Intel Xeon).", "searches for saddles and their ends with a learned potential, and not DFT (62 atoms): 14 s on one shared H100.", "rev-vdW-DF2 force constants of an adsorbate by finite differences in our DFT code (62 atoms): 1,221 s on 16 vCPUs (Intel Xeon)."]}